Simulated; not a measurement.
{"material": "amorphous Ta₅₄Te₄₆ oxide", "family": "optical oxide films and glasses", "design": {"base": "Ta", "second": "Te", "second_percent": 46, "third": null, "third_percent": 0, "fourth": null, "fourth_percent": 0}, "nominal_atomic_percent": {"O": 69.42, "Ta": 16.51, "Te": 14.07}, "method": "One cell of this glass, which learned potentials quenched from the melt and DFT then relaxed. One cell's values scatter about the glass's. Springs kept the hot anions from pairing. So fast a quench leaves more disorder than a real glass has, and the composition may really crystallise or unmix. VASP then calculated the cells in r²SCAN+rVV10 at one k-point, without spin. A cell counts as relaxed if no force is over 0.15 eV/Å. A learned potential proposes how the ions follow a strain or a field, and directions in which it slides are pinned. That can leave one cell's modulus a fifth too high. The moduli are Voigt's averages, an upper bound. Neighbours are counted within 1.32 times the cation's usual distance to its three nearest anions, and their means are over the cations. The mean bond length averages each kind of bond's median. The formation energy is from the elements' crystals and molecules, whose runs had their own cutoff and k-meshes, with no correction. The electrons' responses are plain r²SCAN's. The spectrum is of independent electrons on a finer mesh, with the empty bands raised by HSE06's shift. Tauc's line is fitted where α is 30,000 to 200,000 per cm, and no gap is given where it ends well below the cells' lowest transitions. The index is at 633 nm, from ε∞ in a finite field, with that spectrum's dispersion.", "check_against_measurements": {"summary": "Against measurements on dense films and bulk glasses of oxides and oxynitrides, this method's mean error, and its root-mean-square error in a change, were: density 1% low and 5% (45 cases); Young's modulus 18% low and 21% (29 cases); index 1% high and 3% (34 cases); dielectric constant κ 3% low and 37% (76 cases); Tauc gap 13% low and 23% (31 cases, and 1 with no value). Over amorphous materials of all sorts, they were 1% high and 2% for 50 bond lengths, and 1% high and 13% for 53 coordination numbers. No formation energy or thermal conductivity was compared.", "properties": {"density": {"bar": "met", "least_change_taken_as_resolved": "12%"}, "Young's modulus": {"bar": "missed, with an error in a change of 21% (23% among films), against a bar of 11% and 64% for predicting no change", "least_change_taken_as_resolved": "26%"}, "refractive index": {"bar": "missed, with an error in a change of 4.1% among films, against a bar of 3.5% and 19% for predicting no change", "least_change_taken_as_resolved": "7%"}, "dielectric constant κ": {"bar": "missed, with an error in a change of 37% (45% among films), against a bar of 15% and 90% for predicting no change", "least_change_taken_as_resolved": "57%"}, "Tauc gap": {"bar": "missed, with an error in a change of 23%, against a bar of 9% and 39% for predicting no change", "least_change_taken_as_resolved": "26%"}, "mean bond length": {"bar": "missed, with an error in a change of 2.7% among films, against a bar of 2% and 22% for predicting no change", "least_change_taken_as_resolved": "4%"}, "mean coordination number": {"bar": "missed, with an error in a change of 13% (15% among films), against a bar of 10% and 69% for predicting no change", "least_change_taken_as_resolved": "17%"}}}, "atoms_in_the_cell": {"O": 71, "Ta": 18, "Te": 13}, "density_g_per_cm3": 6.722, "youngs_modulus_gpa": 70.077, "mean_coordination": 5.0, "mean_bond_length_angstrom": 1.967, "formation_energy_ev_per_atom": -2.282, "bulk_modulus_gpa": 52.705, "shear_modulus_gpa": 27.408, "failures": [], "structure_from_the_learned_potential": {"cubic_cell_side_angstrom": 11.409, "positions_angstrom": {"O": [[9.45, 8.326, 0.054], [8.775, 7.594, 3.058], [7.165, 7.35, 1.024], [3.886, 1.462, 7.974], [1.987, 10.309, 1.185], [10.924, 2.525, 11.123], [4.474, 0.494, 1.745], [1.74, 10.132, 4.507], [5.077, 5.536, 1.756], [7.331, 5.015, 11.261], [6.668, 10.263, 8.389], [0.3, 0.524, 2.417], [7.9, 5.737, 4.763], [8.66, 2.988, 6.469], [1.567, 3.589, 8.044], [0.289, 6.31, 7.224], [7.834, 4.977, 2.435], [9.956, 7.081, 9.499], [4.134, 10.034, 3.909], [6.632, 1.333, 8.809], [10.312, 7.354, 5.499], [5.845, 8.804, 6.112], [11.053, 8.796, 8.181], [8.298, 0.198, 6.748], [3.53, 3.932, 0.441], [2.44, 6.496, 0.366], [0.023, 3.996, 5.784], [3.996, 0.491, 10.407], [11.188, 10.921, 10.266], [6.281, 0.923, 11.252], [4.974, 6.176, 10.449], [9.919, 5.974, 1.091], [8.931, 9.993, 9.538], [9.035, 1.132, 9.629], [6.193, 9.733, 2.379], [10.558, 9.911, 5.687], [9.698, 4.752, 10.424], [0.009, 1.285, 5.174], [7.355, 7.231, 9.807], [4.272, 4.168, 7.537], [6.632, 9.592, 10.96], [8.471, 8.426, 7.281], [8.134, 9.318, 4.908], [4.991, 3.108, 10.163], [1.564, 1.297, 9.573], [4.539, 1.425, 4.149], [1.44, 0.238, 7.171], [4.854, 8.184, 8.491], [9.789, 3.41, 2.139], [6.041, 2.276, 6.379], [8.405, 11.372, 0.441], [4.35, 7.271, 4.549], [2.851, 8.13, 2.377], [0.99, 4.45, 1.2], [5.79, 2.902, 1.211], [11.318, 8.91, 2.89], [4.025, 8.718, 11.082], [10.934, 2.017, 7.947], [9.464, 10.542, 3.096], [0.84, 8.576, 10.907], [2.415, 1.657, 0.844], [2.474, 2.376, 5.683], [3.078, 8.558, 6.338], [10.651, 5.416, 3.831], [7.024, 0.969, 2.716], [6.861, 4.079, 8.362], [9.062, 5.539, 7.507], [2.824, 3.322, 3.121], [2.331, 5.315, 5.942], [6.406, 11.221, 5.148], [1.435, 7.209, 4.444]], "Ta": [[4.308, 1.834, 0.279], [0.747, 2.521, 6.557], [10.967, 1.305, 9.744], [8.763, 6.43, 10.999], [10.556, 9.08, 9.99], [2.935, 8.495, 4.219], [0.604, 11.002, 5.647], [5.533, 4.708, 0.161], [2.433, 8.393, 0.528], [5.486, 11.213, 3.411], [10.623, 4.242, 0.693], [5.634, 7.922, 10.115], [9.742, 8.804, 4.202], [7.348, 9.833, 6.65], [5.456, 2.64, 8.273], [0.406, 5.963, 5.358], [7.545, 11.279, 9.84], [9.975, 7.279, 7.557]], "Te": [[8.721, 3.803, 8.207], [2.653, 5.082, 7.804], [7.68, 9.31, 1.189], [10.821, 10.377, 1.764], [9.064, 4.347, 3.855], [3.883, 3.101, 4.652], [2.308, 0.441, 2.281], [2.862, 0.151, 8.862], [7.539, 1.701, 1.07], [7.089, 6.615, 3.144], [7.595, 1.514, 5.581], [2.74, 5.103, 1.744], [4.597, 7.481, 6.564]]}}, "structure_relaxed_by_dft": {"cubic_cell_side_angstrom": 11.434, "positions_angstrom": {"O": [[9.465, 8.354, 0.058], [8.805, 7.629, 3.099], [7.206, 7.387, 1.063], [3.886, 1.463, 8.017], [2.053, 10.343, 1.139], [10.922, 2.526, 11.148], [4.491, 0.525, 1.766], [1.75, 10.111, 4.532], [4.959, 5.547, 1.663], [7.319, 5.056, 11.295], [6.678, 10.243, 8.444], [0.326, 0.488, 2.431], [7.955, 5.742, 4.775], [8.645, 2.99, 6.491], [1.581, 3.572, 8.063], [0.249, 6.283, 7.258], [7.887, 5.016, 2.448], [9.95, 7.104, 9.528], [4.139, 10.035, 3.874], [6.619, 1.309, 8.838], [10.333, 7.375, 5.532], [5.84, 8.849, 6.11], [11.07, 8.787, 8.194], [8.286, 0.208, 6.788], [3.514, 3.912, 0.411], [2.517, 6.514, 0.332], [0.026, 4.0, 5.801], [4.014, 0.541, 10.432], [11.207, 10.944, 10.255], [6.302, 0.96, 11.283], [5.005, 6.204, 10.386], [9.958, 6.003, 1.092], [8.95, 10.019, 9.565], [9.051, 1.13, 9.647], [6.225, 9.752, 2.39], [10.594, 9.929, 5.742], [9.686, 4.775, 10.444], [0.046, 1.253, 5.198], [7.367, 7.272, 9.852], [4.263, 4.167, 7.575], [6.659, 9.615, 11.018], [8.465, 8.435, 7.298], [8.155, 9.35, 4.934], [5.013, 3.137, 10.178], [1.57, 1.318, 9.605], [4.546, 1.397, 4.205], [1.498, 0.225, 7.212], [4.841, 8.184, 8.453], [9.859, 3.449, 2.163], [6.052, 2.266, 6.402], [8.399, 11.414, 0.457], [4.385, 7.283, 4.532], [2.779, 8.139, 2.369], [1.018, 4.493, 1.088], [5.807, 2.935, 1.207], [11.302, 8.96, 2.896], [4.061, 8.737, 11.081], [10.962, 1.982, 7.944], [9.479, 10.611, 3.161], [0.834, 8.599, 10.943], [2.414, 1.656, 0.863], [2.492, 2.403, 5.681], [3.101, 8.532, 6.329], [10.672, 5.432, 3.855], [7.023, 0.973, 2.723], [6.881, 4.057, 8.406], [9.02, 5.551, 7.523], [2.894, 3.283, 3.092], [2.332, 5.334, 5.998], [6.419, 11.251, 5.165], [1.438, 7.221, 4.472]], "Ta": [[4.304, 1.875, 0.303], [0.764, 2.518, 6.568], [10.992, 1.31, 9.759], [8.773, 6.449, 11.04], [10.567, 9.092, 10.016], [2.946, 8.496, 4.214], [0.644, 10.999, 5.698], [5.511, 4.72, 0.073], [2.45, 8.42, 0.504], [5.495, 11.238, 3.419], [10.664, 4.268, 0.673], [5.641, 7.975, 10.084], [9.786, 8.85, 4.264], [7.354, 9.86, 6.678], [5.462, 2.635, 8.277], [0.406, 5.973, 5.381], [7.565, 11.317, 9.878], [9.978, 7.279, 7.58]], "Te": [[8.734, 3.815, 8.217], [2.649, 5.077, 7.85], [7.692, 9.323, 1.205], [10.775, 10.429, 1.794], [9.118, 4.335, 3.845], [3.905, 3.088, 4.635], [2.322, 0.413, 2.268], [2.871, 0.167, 8.926], [7.544, 1.716, 1.088], [7.17, 6.636, 3.207], [7.602, 1.51, 5.597], [2.775, 5.134, 1.711], [4.639, 7.484, 6.539]]}}, "run_times": ["melt and quench on the learned potential PET-MAD-S 1.6 (with VASP's single points, to correct its pressure), 6 runs (98 to 102 atoms): 7,893 to 13,219 s each on 4 vCPUs (AMD EPYC).", "r²SCAN+rVV10 relaxation in VASP, 6 runs (98 to 102 atoms): 447 to 3,030 s each on 16 vCPUs (AMD EPYC, Intel Xeon).", "r²SCAN response to a field in VASP, 4 runs (98 atoms): 1,472 to 3,178 s each on 16 vCPUs (AMD EPYC, Intel Xeon).", "r²SCAN+rVV10 force constants in VASP, 4 runs (98 atoms): 429 to 868 s each on 16 vCPUs (AMD EPYC).", "r²SCAN+rVV10 elastic constants in VASP, 6 runs (98 to 102 atoms): 979 to 2,242 s each on 16 vCPUs (AMD EPYC).", "HSE06 levels in VASP, 4 runs (98 atoms): 263 to 427 s each on 16 vCPUs (AMD EPYC, Intel Xeon).", "r²SCAN optical spectrum in VASP, 4 runs (98 atoms): 361 to 1,068 s each on 16 vCPUs (AMD EPYC, Intel Xeon).", "r²SCAN response to a field in VASP (again, by damped steps, as the Born charges had missed their sum rule) (98 atoms): 4,569 s on 16 vCPUs (AMD EPYC)."]}